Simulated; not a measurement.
{"formula": "La3Au3Zn8", "space_group": "Immm", "property": "optical response and colour of a metal", "method": {"name": "r²SCAN", "program": "dft", "known_error": "In our tests on 21 metals, its reflectance near 633 nm missed the measured one by 4 percentage points in the median, but by 19 to 28 in copper, TiN and AuAl₂, and in an earlier test by 38 in VN."}, "notes": ["The spectrum is that of independent particles, without local fields or spin–orbit coupling. The free electrons' damping isn't calculated, but taken as 0.1 eV. The transitions between bands are smeared by 0.1 eV, and their lifetimes, which would smooth peaks and dips, are left out.", "A reflectance is a flat surface's at normal incidence, and the colour is that of its mirror reflection in daylight. They and ε are means over polarisations. The film is free-standing and has that mean ε, and the sunlight is AM1.5G. The sphere is far smaller than the wavelength, and a value for a range is a mean over photon energy.", "r²SCAN puts the filled d bands of Au too high, so any transitions from them begin too low, in a true metal by some tenths of an eV. r²SCAN misplaces the f levels of La, so the transitions from or to them are unreliable.", "The lowest plasmon is taken as the first energy at which ε₁ rises through zero with an ε₂ under 2, or under 5 if that zero is sharp. The strongest peak of energy loss can lie far higher. Over 8 eV ε₁ often grazes zero, so the plasmon can be many eV wide, and another zero could have counted. Its energy hasn't been tested against measurement."], "structure": {"cell": {"a": 4.471, "b": 9.252, "c": 13.331}, "sites": [["La", "2a", 0, 0, 0], ["La", "4i", 0, 0, 0.3116], ["Au", "2d", 0.5, 0, 0.5], ["Au", "4h", 0, 0.2334, 0.5], ["Zn", "8l", 0, 0.2791, 0.1316], ["Zn", "8l", 0, 0.3606, 0.3243]], "relaxed_in": "r²SCAN", "starting_structure": "a calculated one from the Alexandria database"}, "values": {"unscreened_plasma_energy_of_free_electrons_eV": 3.73, "least_unscreened_plasma_energy_over_polarisations_eV": 2.93, "polarisation_of_plasmon_and_onset": "along a", "lowest_plasmon_eV": 12.32, "interband_onset_eV": null, "reflectance_percent": {"450 nm": 61, "550 nm": 61, "633 nm": 62, "650 nm": 62}, "permittivity_at_633_nm": {"ε1": -7.2, "ε2": 21}, "interband_ε2": {"0.5 eV": 88, "0.75 eV": 71, "1 eV": 49, "1.25 eV": 34, "1.5 eV": 24, "2 eV": 20, "3 eV": 9.4, "5 eV": 7.0}, "plasmonic_quality_−ε1/ε2_at_633_nm": 0.34, "colour_CIELAB": {"L*": 83, "a*": 1, "b*": 0, "C*": 1}, "sunlight_absorbed_by_an_opaque_piece_percent": 34, "daylight_through_a_10_nm_film_percent": 23, "width_of_hyperbolic_range_eV": 0.0, "absorption_of_a_small_sphere_in_water_um2_per_um3": {"400 to 700 nm": 18, "700 to 1350 nm": 4.5}, "mean_interband_ε2_from_800_to_2500_nm": 51}, "ground_state": {"method": "r²SCAN", "program": "dft", "energy_above_hull_meV_per_atom": 50, "magnetic_order": "none"}, "notes_on_the_results": {"notes": ["The free electrons' plasma energy is 3.73 eV (4.6 along a, 2.9 along b and 3.5 along c). The plasmon is given for light polarised along a, where the crystal conducts best. That polarisation's ε₁ first rises through zero at 3.67 eV, but with an ε₂ of 5.0 that is too damped to count as a plasmon. With such a loss a zero counts only if its width is under a fifth of its energy, and this one's width is 0.82 eV. The lowest zero that is sharp, or has little loss, is the plasmon at 12.32 eV.", "Up to 8 eV, the mean ε₂ of the transitions between bands has a local peak of 8.5 at 4.6 eV. For light polarised along a, the ε₂ of the transitions between bands is already over 1 at 0.3 eV, the lowest energy that is looked at, so no onset is given. A clear window, in which it stays under 1 just above the plasmon, is looked for only where the plasmon lies under 5 eV.", "At 633 nm, depending on the polarisation, it reflects 64% along a, 61% along b and 60% along c, a contrast of 3 points by the unrounded values.", "Between 0.5 and 5 eV, a small sphere of it in water absorbs with its most prominent peak at 3.50 eV, where its cross-section for each volume is 65 μm² per μm³ and ε is −2.7 + 5.0i for the polarisation that absorbs most. The sphere's plasmon needs ε₁ near −3.5 and a small ε₂.", "From 3.67 eV to 4.52 eV, ε₁ is negative for one polarisation and positive for another, and that is the widest of several such stretches. But to count as hyperbolic it has to be larger in size than ε₂ in both, and no such range is 0.05 eV wide. Within that stretch it comes nearest at 3.84 eV, where ε is 1.3 + 6.6i along a, −2.4 + 7.1i along b and 0.25 + 7.0i along c.", "The remaining notes are on the crystal's structure and ground state.", "Another structure of this formula, one from Alexandria in space group C2/m, lies 36 meV per atom below the crystal."]}, "run_times": {"this_property": ["r²SCAN single point with independent-particle optics (14 atoms, 288 k-points, 144-point k-mesh for the optics, 211 bands, k·p interpolation between the k-points): 94 s on 16 vCPUs (Intel Xeon)."]}}